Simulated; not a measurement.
{"formula": "PbS", "space_group": "Fm-3m", "property": "the electronic and static permittivities, Born charges and optical vibrations at Γ", "method": {"name": "the dielectric response, starting from the crystal as relaxed in PBEsol", "program": "our DFT code", "as_run": ["Our DFT code calculated the response to a field and the vibrations at Γ by perturbation theory in PBEsol, for the relaxed crystal."], "in_general": "Perturbation theory gives the electronic permittivity and, except in most magnets, the Born charges. Where it can't take the ground state's functional, another stands in. Harmonic vibrations give the ions' part. Against measurements, r²SCAN's electronic permittivity was typically 5% off (HSE06's 2%), at worst 31% high or 66% low, and the top frequency 3%. Across 120 crystals, r²SCAN's static permittivity was typically 4% off below 20, and 21% above. Our DFT code gives the electrons' response and force constants. A repeat uses VASP. Our own scripts take slopes where runs give only forces or Berry phases, impose symmetry and sum rules, find the modes, and apply Gonze and Lee's formulas."}, "notes": ["Our DFT code calculated the response to a field and the vibrations at Γ by perturbation theory in PBEsol, for the relaxed crystal."], "caution": "Some of these results are doubtful; see the notes after them.", "structure": {"cell": {"a": 5.9}, "sites": [["Pb", "4a", 0, 0, 0], ["S", "4b", 0.5, 0.5, 0.5]], "relaxed_in": "PBEsol", "starting_structure": "a measured one from the Crystallography Open Database"}, "values": {"electronic_permittivity": null, "static_permittivity": null, "refractive_index": null, "birefringence": null, "lowest_optical_vibration_at_Γ_in_cm⁻¹": null, "highest_vibration_at_Γ_without_the_longitudinal_shift_in_cm⁻¹": null, "highest_vibration_at_Γ_with_the_longitudinal_shift_in_cm⁻¹": null}, "notes_on_the_results": {"notes": ["This tool's values are printed only as calculated, and are too unsure to count as results. In PBEsol the least direct gap is only 0.19 eV, which is under the limit that we set for relying on the response to a field.", "Electronic permittivity ε∞, with the ions held: 20.21. Well below the gap and above the vibrations, the mean gives a refractive index of 4.495. In PBEsol, whose gaps are usually too narrow, the least direct gap is only 0.19 eV, and spin–orbit coupling is left out, so the index and the figures that follow from it may be far off.", "Born charges in e, as means over directions: Pb +4.42, S −4.42.", "Static permittivity, with the ions free and the cell held: 157. The ions' part comes from the vibration at 70 cm⁻¹, whose kinetic energy is 87% S and 13% Pb.", "Optical vibrations at Γ, without the longitudinal shift, in cm⁻¹: 70* (×3). Those marked * are infrared-active. With the field that a long polar wave brings, the highest frequency in any direction is 196 cm⁻¹."], "on_the_method": {"caveats": ["This tool's values are printed only as calculated, and are too unsure to count as results.", "In PBEsol, whose gaps are usually too narrow, the least direct gap is only 0.19 eV, and spin–orbit coupling is left out, so the index and the figures that follow from it may be far off."]}}, "run_times": {"this_calculation": ["Our DFT code, PBEsol DFPT Γ-point phonons, permittivity and Born charges with their ground state (2 atoms, 9×9×9 k-mesh, 12×12×12 non-uniform k-mesh for the field's response in a reduced basis): 16 s on 4 vCPUs (Intel Xeon).", "Our DFT code, PBEsol DFPT Γ-point phonons with their ground state (2 atoms, 14×14×14 k-mesh): 11 s on 4 vCPUs (Intel Xeon).", "Together these used 1.8 vCPU-minutes."]}}